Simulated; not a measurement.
{"formula": "ScRhIrZn", "space_group": "Pmmm", "property": "Bader charges", "method": {"name": "r²SCAN, with Bader's analysis of the density", "program": "our DFT code", "known_error": "In our tests on over 100 crystals, our DFT code's and VASP's mean charges of an element differed by 0.01 e in the median, and by about 0.3 e at most, in perchlorates, where our DFT code's match a calculation with all the electrons."}, "notes": ["A Bader charge is not an oxidation state: in a salt it's usually smaller, and in an alloy it also counts how the atoms share the space.", "Our own script averages the atoms' charges, and gives any maximum of the density on a bond between two like atoms of a non-metal or metalloid to those atoms.", "Electrons between the atoms, as in an electride, count as an atom's unless the density has a maximum there.", "The values leave out spin–orbit coupling."], "structure": {"cell": {"a": 3.216, "b": 4.251, "c": 4.331}, "sites": [["Sc", "1a", 0, 0, 0], ["Rh", "1f", 0.5, 0.5, 0], ["Ir", "1d", 0.5, 0, 0.5], ["Zn", "1g", 0, 0.5, 0.5]], "relaxed_in": "r²SCAN", "starting_structure": "a calculated one from the Alexandria database"}, "values": {"mean_charges_e": {"Sc": 1.59, "Rh": -0.8, "Ir": -1.18, "Zn": 0.39}, "mean_basin_volumes_Å3": {"Sc": 9.1, "Rh": 18.2, "Ir": 20.6, "Zn": 11.3}}, "ground_state": {"method": "r²SCAN", "program": "our DFT code", "energy_above_hull_meV_per_atom": 31, "magnetic_order": "none"}, "run_times": {"this_property": ["Our DFT code, r²SCAN single point with Bader charges (4 atoms, 3,388 k-points): 30 s on 4 vCPUs (AMD EPYC)."]}}